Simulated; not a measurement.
{"formula": "HoHg3", "space_group": "P6_3/mmc", "property": "electric field gradients and quadrupole couplings", "method": {"name": "r²SCAN", "program": "our DFT code", "known_error": "These runs use's own PAW data, which differ from the ground state's."}, "notes": ["The gradients are for atoms at rest. Vzz is the tensor's principal value of largest size. A coupling is the size of eQVzz/h, for the isotope's tabulated quadrupole moment Q (Stone, IAEA, INDC(NDS)-0833, 2021).", "Spin–orbit coupling is left out, which can move the gradients at and beside Hg. In our tests it moved some heavy elements' by next to nothing, and Bi's in Bi₂Se₃ by over half.", "We haven't compared a gradient at Hg with measurement, so the known error doesn't cover it.", "In our tests on five metals of lanthanides with 4f in the core, each relaxed in both codes, our DFT code's and VASP's gradients at atoms other than the lanthanide and Pt differed by up to a quarter, and small ones and their asymmetries by more.", "Any hyperfine field from the 4f moments of Ho is left out.", "The remaining notes are on the crystal's structure and ground state.", "Ho is calculated as trivalent, with its 4f electrons held in the core, so their moment and levels are left out. Its PAW file is pslibrary's, regenerated with an added f projector that was set by agreement with VASP.", "The ground state's values with spin–orbit coupling are our DFT code's without it, plus the changes that VASP finds in r²SCAN, since our DFT code can't add it with our PAW files that hold 4f electrons in the core."], "caution": "Some of these results are doubtful; see the notes after them.", "values": {"sites": {"Ho": {"Vzz_1e21_V_per_m2": null}, "Hg": {"Vzz_1e21_V_per_m2": -13.7, "asymmetry": 0.99, "isotope": "201Hg", "quadrupole_coupling_size_MHz": 128, "highest_NQR_line_MHz": 73.7}}}, "structure": {"cell": {"a": 6.568, "c": 4.922}, "sites": [["Ho", "2c", "1/3", "2/3", 0.25], ["Hg", "6h", 0.8335, 0.667, 0.25]], "relaxed_in": "r²SCAN", "starting_structure": "a calculated one from the Materials Project"}, "ground_state": {"method": "r²SCAN", "program": "our DFT code", "energy_above_hull_meV_per_atom": 0, "magnetic_order_without_4f_moments": "none"}, "notes_on_the_results": {"notes": ["In 10²¹ V/m², Vzz comes out as +2.76 (asymmetry 0.00) at Ho. That isn't given as a value, since the 4f electrons are frozen as a round shell, which leaves out their own gradient.", "Where the asymmetry is near 1, Vzz's sign and axis say little."]}, "run_times": {"this_property": ["Our DFT code, r²SCAN single point with electric field gradients (8 atoms, 2,873 k-points): 1.7 min on 4 vCPUs (Intel Xeon).", "Our DFT code, r²SCAN single point with electric field gradients on a coarser k-mesh as a check (8 atoms, 1,300 k-points): 25 s on 4 vCPUs (Intel Xeon).", "Together these used 8.5 vCPU-minutes."]}}